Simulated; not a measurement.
{"formula": "MgFe2I8", "space_group": "C2/m", "property": "Bader charges", "method": {"name": "r²SCAN+U+rVV10 (U = 2.5 eV on Fe), with Bader's analysis of the density", "program": "our DFT code", "known_error": "In our tests on over 100 crystals, our DFT code's and VASP's mean charges of an element differed by 0.01 e in the median, and by about 0.3 e at most, in perchlorates, where our DFT code's match a calculation with all the electrons."}, "notes": ["Sites are numbered by element in the order of the structure's list, and are given only where an element's atoms differ by 0.05 e or more.", "A Bader charge is not an oxidation state: in a salt it's usually smaller, and in an alloy it also counts how the atoms share the space.", "Our own script averages the atoms' charges, and gives any maximum of the density on a bond between two like atoms of a non-metal or metalloid to those atoms.", "The values leave out spin–orbit coupling.", "The remaining notes are on the crystal's structure and ground state.", "In our tests on five chlorides and bromides, the gap in r²SCAN with a U was up to 1.5 eV too narrow.", "With spin–orbit coupling a gap in r²SCAN+U+rVV10 is usually too narrow, so it needn't be nearer the real one than the gap without.", "r²SCAN+U+rVV10 can choose the wrong magnetic order, or give one to a crystal that really has none."], "caution": "The crystal's structure or ground state is in some doubt; see the notes after the results.", "values": {"mean_charges_e": {"Mg": 1.68, "Fe": 1.14, "I": -0.49}, "charges_of_unlike_sites_e": {"I1": -0.53, "I2": -0.38, "I3": -0.53}, "mean_basin_volumes_Å3": {"Mg": 6.6, "Fe": 14.1, "I": 48.4}}, "structure": {"cell": {"a": 14.501, "b": 8.532, "c": 6.843, "beta": 92.29}, "sites": [["Mg", "2a", 0, 0, 0], ["Fe", "4i", 0.1732, 0, 0.6233], ["I", "4i", 0.1728, 0, 0.2477], ["I", "4i", 0.3389, 0, 0.7412], ["I", "8j", 0.0835, 0.2371, 0.7585]], "relaxed_in": "r²SCAN+U+rVV10 (U = 2.5 eV on Fe)", "starting_structure": "a calculated one from the Alexandria database"}, "ground_state": {"method": "r²SCAN+U+rVV10", "program": "our DFT code", "energy_above_hull_meV_per_atom": 84, "magnetic_order": "antiferromagnetic"}, "notes_on_the_results": {"notes": ["The remaining notes are on the crystal's structure and ground state.", "The crystal's relaxation moved far from the starting structure.", "The ground state's band edges weren't searched for again with spin–orbit coupling, so its gap with that may be too wide."]}, "run_times": {"this_property": ["Our DFT code, r²SCAN+U+rVV10 single point with Bader charges (22 atoms, 48 k-points, spin-polarised): 88 s on 16 vCPUs (Intel Xeon)."]}}